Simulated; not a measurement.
{"formula": "Sr2CuCrO3S", "space_group": "P4/nmm", "property": "orbital make-up of the electronic states", "method": {"name": "r²SCAN, with Löwdin's projections of the states", "program": "our DFT code", "known_error": "In our tests on 61 crystals, our DFT code and VASP agreed within 0.05 eV on a centre and 1 point on a share nine times in ten, but another choice of orbitals often changes a share by 10 to 60% of itself, and typically moves a centre by 0.1 eV, or by 0.3 for an early metal's d and 0.7 for a metal's p."}, "notes": ["Our DFT code projects the states on free atoms' orbitals, made orthogonal by Löwdin's method, and our own script averages over energy, so counts and shares are approximate.", "A shell's centre is the mean energy of the middle 80% of its filled states, over all its element's atoms, and its marks are the means around their 10% and 90% points. Its count includes its share of the bonds, so a formally empty shell has one too.", "What a shell has below the lowest energy that is counted, as in the 2s bands of N, O and F, is left out, so its count can be short.", "Energies are from the valence-band top, and states are counted down to −12 eV. A shell may have gaps between its marks, so its centre is a mean and needn't be a level. Weight in a distant band can pull a mark far out, and the centre too.", "The shares of the highest filled and the lowest empty state are means over any states that are degenerate with them. Those within 0.3 eV can differ, since a flatter band nearby can outweigh that state.", "The rest of the states lies in shells that aren't named, such as most elements' outer s, or in no orbital, as between the atoms. Most metals' empty p shells aren't projected on, so their neighbours' counts and shares take in part of that weight.", "The empty d shell of Sr is projected on for the shares, and not for the counts.", "The d shell of Sr is wide enough to take in part of the neighbours' states, so its weight in the filled states can be too high.", "The remaining notes are on the crystal's structure and ground state.", "r²SCAN can choose the wrong magnetic order, or give one to a crystal that really has none."], "caution": "The crystal's structure or ground state is in some doubt; see the notes after the results.", "values": {"filled_shells": {"Cu 3d": {"electrons_per_atom": 9.8, "centre_eV": -2.18, "lower_mark_eV": -4.0, "upper_mark_eV": -0.9}, "Cr 3d": {"electrons_per_atom": 4.2, "centre_eV": -2.36, "lower_mark_eV": -5.0, "upper_mark_eV": -0.2}, "O 2p": {"electrons_per_atom": 5.2, "centre_eV": -3.53, "lower_mark_eV": -5.2, "upper_mark_eV": -1.7}, "S 3p": {"electrons_per_atom": 5.1, "centre_eV": -4.01, "lower_mark_eV": -5.9, "upper_mark_eV": -0.8}}, "shares_within_0.3_eV_of_the_valence_band_top_percent": {"Cr 3d": 58, "O 2p": 28, "S 3p": 4, "Cu 3d": 4, "Sr 4d": 3, "the rest": 2}, "shares_within_0.3_eV_of_the_conduction_band_bottom_percent": {"Cr 3d": 56, "O 2p": 15, "Sr 4d": 12, "S 3p": 2, "Cu 3d": 1, "the rest": 14}, "shares_of_the_highest_filled_state_percent": {"Cr 3d": 64, "O 2p": 31, "Sr 4d": 3, "the rest": 1}, "shares_of_the_lowest_empty_state_percent": {"Cr 3d": 49, "Sr 4d": 14, "O 2p": 14, "S 3p": 2, "Cu 3d": 1, "the rest": 21}}, "structure": {"origin_choice": 2, "cell": {"a": 3.901, "c": 15.342}, "sites": [["Sr", "2c", 0.25, 0.25, 0.1855], ["Sr", "2c", 0.25, 0.25, 0.4122], ["Cu", "2a", 0.75, 0.25, 0], ["Cr", "2c", 0.25, 0.25, 0.6945], ["O", "2c", 0.25, 0.25, 0.5719], ["O", "4f", 0.75, 0.25, 0.2895], ["S", "2c", 0.25, 0.25, 0.9087]], "relaxed_in": "r²SCAN", "starting_structure": "a calculated one from the Materials Project"}, "ground_state": {"method": "r²SCAN", "program": "our DFT code", "energy_above_hull_meV_per_atom": 25, "magnetic_order": "antiferromagnetic"}, "notes_on_the_results": {"notes": ["The remaining notes are on the crystal's structure and ground state.", "Without a U, the gap in r²SCAN of a compound with moments on an open d shell can be several times too narrow."]}, "run_times": {"this_property": ["Our DFT code, r²SCAN single point with density of states, 2 runs (32 atoms, 75 k-points, 400-point k-mesh for the density of states, spin-polarised): 2.7 to 2.8 min each on 16 vCPUs (AMD EPYC).", "Of these, the runs added for the analysis of the shells (methods run: r²SCAN) used 45 vCPU-minutes.", "Of these, the runs added for the analysis of the band edges (methods run: r²SCAN) used 43 vCPU-minutes.", "A calculation may also rest on runs that weren't added for it."]}}